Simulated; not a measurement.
{"material": "amorphous Si₄₆Al₃₅Ca₁₉ oxynitride with 32% N", "family": "silicate glasses and oxynitrides", "design": {"base": "Si", "second": "Al", "second_percent": 35, "third": "Ca", "third_percent": 19, "fourth": null, "fourth_percent": 0, "nitrogen": 32}, "nominal_atomic_percent": {"Al": 14.53, "Ca": 7.89, "N": 18.72, "O": 39.78, "Si": 19.09}, "method": "One cell of this glass, which learned potentials quenched from the melt and DFT then relaxed. One cell's values scatter about the glass's. Springs kept the hot anions from pairing. So fast a quench leaves more disorder than a real glass has, and the composition may really crystallise or unmix. VASP then calculated the cells in r²SCAN+rVV10 at one k-point, without spin. A cell counts as relaxed if no force is over 0.15 eV/Å. A learned potential proposes how the ions follow a strain or a field, and directions in which it slides are pinned. That can leave one cell's modulus a fifth too high. The moduli are Voigt's averages, an upper bound. Neighbours are counted within 1.32 times the cation's usual distance to its three nearest anions, and their means are over the cations. The mean bond length averages each kind of bond's median. The formation energy is from the elements' crystals and molecules, whose runs had their own cutoff and k-meshes, with no correction. The electrons' responses are plain r²SCAN's. The spectrum is of independent electrons on a finer mesh, with the empty bands raised by HSE06's shift. Tauc's line is fitted where α is 30,000 to 200,000 per cm, and no gap is given where it ends well below the cells' lowest transitions. The index is at 633 nm, from ε∞ in a finite field, with that spectrum's dispersion.", "check_against_measurements": {"summary": "Against measurements on dense films and bulk glasses of oxides and oxynitrides, this method's mean error, and its root-mean-square error in a change, were: density 1% low and 5% (45 cases); Young's modulus 18% low and 21% (29 cases); index 1% high and 3% (34 cases); dielectric constant κ 3% low and 37% (76 cases); Tauc gap 13% low and 23% (31 cases, and 1 with no value). Over amorphous materials of all sorts, they were 1% high and 2% for 50 bond lengths, and 1% high and 13% for 53 coordination numbers. No formation energy or thermal conductivity was compared.", "properties": {"density": {"bar": "met", "least_change_taken_as_resolved": "12%"}, "Young's modulus": {"bar": "missed, with an error in a change of 21% (23% among films), against a bar of 11% and 64% for predicting no change", "least_change_taken_as_resolved": "26%"}, "refractive index": {"bar": "missed, with an error in a change of 4.1% among films, against a bar of 3.5% and 19% for predicting no change", "least_change_taken_as_resolved": "7%"}, "dielectric constant κ": {"bar": "missed, with an error in a change of 37% (45% among films), against a bar of 15% and 90% for predicting no change", "least_change_taken_as_resolved": "45%"}, "Tauc gap": {"bar": "missed, with an error in a change of 23%, against a bar of 9% and 39% for predicting no change", "least_change_taken_as_resolved": "26%"}, "mean bond length": {"bar": "missed, with an error in a change of 2.7% among films, against a bar of 2% and 22% for predicting no change", "least_change_taken_as_resolved": "4%"}, "mean coordination number": {"bar": "missed, with an error in a change of 13% (15% among films), against a bar of 10% and 69% for predicting no change", "least_change_taken_as_resolved": "17%"}}}, "atoms_in_the_cell": {"Al": 15, "Ca": 8, "N": 19, "O": 40, "Si": 19}, "density_g_per_cm3": 2.892, "youngs_modulus_gpa": 112.315, "mean_coordination": 4.548, "mean_bond_length_angstrom": 1.942, "formation_energy_ev_per_atom": -2.475, "static_dielectric_constant": 9.26, "refractive_index": 1.761, "tauc_gap_ev": 5.198, "bulk_modulus_gpa": 84.189, "shear_modulus_gpa": 43.954, "electronic_dielectric_constant": 3.036, "hse06_gap_between_levels_at_gamma_ev": 4.087, "failures": [], "structure_from_the_learned_potential": {"cubic_cell_side_angstrom": 10.769, "positions_angstrom": {"Al": [[3.63, 1.018, 1.746], [0.061, 2.554, 3.546], [6.51, 5.692, 10.648], [0.598, 0.047, 1.687], [5.695, 0.999, 6.758], [10.23, 5.886, 7.466], [7.537, 7.69, 1.184], [6.397, 10.225, 1.828], [3.118, 2.327, 4.147], [3.329, 9.156, 0.847], [3.143, 2.13, 7.8], [6.598, 2.643, 1.425], [4.86, 8.083, 3.457], [10.148, 8.152, 2.402], [0.808, 4.666, 9.992]], "Ca": [[9.814, 4.965, 1.863], [8.743, 0.035, 4.333], [8.9, 10.756, 10.594], [7.144, 5.911, 3.407], [2.08, 8.033, 5.904], [0.728, 7.804, 9.592], [5.139, 0.912, 9.705], [0.271, 0.52, 6.874]], "N": [[8.838, 0.686, 8.373], [4.155, 9.285, 9.799], [4.012, 0.487, 7.561], [9.303, 9.601, 6.301], [6.93, 7.275, 7.254], [1.449, 2.644, 4.697], [6.476, 2.271, 7.892], [6.806, 7.56, 10.143], [6.629, 10.117, 6.912], [3.819, 0.641, 4.012], [5.067, 8.871, 1.573], [5.524, 1.19, 2.003], [8.78, 5.037, 6.737], [2.388, 10.348, 2.083], [5.927, 1.937, 5.03], [9.109, 2.25, 6.277], [6.485, 4.913, 5.343], [2.681, 5.207, 2.178], [2.02, 3.466, 10.674]], "O": [[4.181, 2.997, 8.857], [10.673, 7.259, 6.309], [0.297, 4.388, 6.336], [5.974, 5.016, 9.135], [0.613, 3.488, 2.194], [6.606, 3.624, 2.948], [0.558, 0.993, 0.191], [4.385, 8.566, 7.072], [3.173, 1.07, 0.02], [8.402, 9.076, 8.835], [2.975, 2.542, 2.312], [1.529, 10.167, 4.989], [2.031, 9.172, 8.041], [7.914, 9.313, 1.742], [3.316, 8.666, 3.981], [5.937, 2.931, 10.593], [0.831, 5.701, 8.593], [9.213, 6.715, 8.831], [9.862, 8.748, 3.999], [10.451, 0.927, 2.962], [8.925, 6.958, 1.939], [6.538, 10.401, 3.665], [8.25, 2.177, 0.746], [10.566, 9.327, 1.138], [4.248, 3.802, 4.123], [9.61, 3.78, 4.133], [10.184, 3.842, 10.622], [0.783, 7.105, 2.739], [2.387, 5.364, 4.958], [4.603, 6.362, 3.587], [0.718, 5.954, 0.461], [6.522, 10.255, 10.688], [5.859, 8.201, 4.902], [7.874, 4.675, 0.411], [8.324, 7.016, 5.091], [1.616, 1.711, 8.623], [2.456, 7.682, 0.701], [8.507, 3.302, 8.911], [2.906, 3.382, 6.624], [6.32, 6.41, 1.491]], "Si": [[5.719, 3.428, 8.991], [1.742, 6.539, 1.59], [5.5, 0.871, 3.773], [8.24, 2.146, 7.772], [7.832, 7.556, 8.703], [1.782, 1.819, 10.249], [5.981, 3.577, 4.526], [1.738, 3.972, 5.698], [8.664, 3.417, 10.484], [5.961, 8.567, 6.479], [3.48, 5.26, 3.71], [9.486, 3.808, 5.803], [9.524, 8.135, 5.48], [2.083, 3.705, 1.563], [5.636, 8.86, 10.535], [2.648, 10.145, 3.847], [8.27, 10.115, 7.533], [7.49, 5.954, 6.203], [3.605, 9.636, 8.114]]}}, "structure_relaxed_by_dft": {"cubic_cell_side_angstrom": 10.752, "positions_angstrom": {"Al": [[3.624, 1.01, 1.75], [0.052, 2.555, 3.551], [6.497, 5.695, 10.652], [0.59, 0.048, 1.683], [5.682, 1.001, 6.751], [10.214, 5.866, 7.45], [7.57, 7.693, 1.186], [6.393, 10.222, 1.814], [3.101, 2.312, 4.15], [3.316, 9.155, 0.829], [3.126, 2.142, 7.789], [6.583, 2.647, 1.426], [4.861, 8.068, 3.431], [10.18, 8.128, 2.405], [0.808, 4.649, 9.977]], "Ca": [[9.811, 4.952, 1.869], [8.731, 10.748, 4.29], [8.892, 10.714, 10.572], [7.159, 5.883, 3.406], [2.077, 8.013, 5.888], [0.736, 7.782, 9.559], [5.133, 0.914, 9.681], [0.266, 0.535, 6.836]], "N": [[8.82, 0.686, 8.359], [4.157, 9.275, 9.767], [3.993, 0.499, 7.546], [9.274, 9.582, 6.281], [6.908, 7.274, 7.247], [1.435, 2.626, 4.723], [6.466, 2.273, 7.887], [6.8, 7.558, 10.14], [6.607, 10.105, 6.921], [3.808, 0.63, 4.002], [5.056, 8.869, 1.559], [5.515, 1.192, 2.001], [8.749, 5.03, 6.732], [2.378, 10.328, 2.075], [5.898, 1.934, 5.035], [9.096, 2.252, 6.268], [6.444, 4.918, 5.341], [2.709, 5.188, 2.15], [2.024, 3.448, 10.652]], "O": [[4.173, 2.992, 8.848], [10.657, 7.243, 6.305], [0.279, 4.401, 6.323], [5.969, 5.019, 9.134], [0.624, 3.489, 2.206], [6.589, 3.613, 2.953], [0.547, 0.985, 0.185], [4.361, 8.566, 7.034], [3.166, 1.046, 0.019], [8.401, 9.055, 8.818], [2.959, 2.523, 2.32], [1.52, 10.141, 4.976], [2.014, 9.162, 8.022], [7.914, 9.321, 1.736], [3.313, 8.64, 3.966], [5.921, 2.929, 10.582], [0.826, 5.681, 8.579], [9.19, 6.685, 8.822], [9.865, 8.718, 3.993], [10.43, 0.931, 2.954], [8.944, 6.953, 1.944], [6.536, 10.395, 3.651], [8.229, 2.161, 0.754], [10.561, 9.303, 1.136], [4.227, 3.788, 4.121], [9.587, 3.794, 4.118], [10.172, 3.828, 10.624], [0.835, 7.1, 2.743], [2.365, 5.361, 4.932], [4.602, 6.349, 3.579], [0.725, 5.935, 0.464], [6.517, 10.249, 10.661], [5.864, 8.196, 4.88], [7.856, 4.664, 0.429], [8.309, 6.998, 5.086], [1.603, 1.703, 8.604], [2.468, 7.668, 0.665], [8.502, 3.299, 8.906], [2.885, 3.422, 6.647], [6.335, 6.427, 1.51]], "Si": [[5.709, 3.429, 8.982], [1.77, 6.525, 1.574], [5.488, 0.874, 3.768], [8.229, 2.148, 7.762], [7.814, 7.538, 8.695], [1.776, 1.803, 10.231], [5.956, 3.572, 4.531], [1.722, 3.977, 5.695], [8.652, 3.405, 10.479], [5.948, 8.558, 6.463], [3.477, 5.252, 3.697], [9.455, 3.813, 5.792], [9.508, 8.115, 5.474], [2.088, 3.693, 1.554], [5.624, 8.848, 10.522], [2.641, 10.114, 3.829], [8.253, 10.098, 7.52], [7.461, 5.948, 6.202], [3.592, 9.63, 8.094]]}}, "run_times": ["melt and quench on the learned potential PET-MAD-S 1.6 (with VASP's single points, to correct its pressure), 6 runs (97 to 101 atoms): 5,399 to 7,620 s each on 4 vCPUs (AMD EPYC, Intel Xeon).", "r²SCAN+rVV10 relaxation in VASP, 6 runs (97 to 101 atoms): 286 to 587 s each on 16 vCPUs (AMD EPYC, Intel Xeon).", "r²SCAN response to a field in VASP, 4 runs (99 to 101 atoms): 839 to 1,953 s each on 16 vCPUs (AMD EPYC, Intel Xeon).", "r²SCAN+rVV10 force constants in VASP, 4 runs (99 to 101 atoms): 468 to 1,291 s each on 16 vCPUs (AMD EPYC, Intel Xeon).", "r²SCAN+rVV10 elastic constants in VASP, 6 runs (97 to 101 atoms): 562 to 1,413 s each on 16 vCPUs (AMD EPYC, Intel Xeon).", "HSE06 levels in VASP, 4 runs (99 to 101 atoms): 160 to 707 s each on 16 vCPUs (AMD EPYC).", "r²SCAN optical spectrum in VASP, 4 runs (99 to 101 atoms): 376 to 1,486 s each on 16 vCPUs (AMD EPYC, Intel Xeon)."]}